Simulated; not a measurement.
{"material": "amorphous Sb₄₉Te₅₁", "family": "selector and phase-change alloys", "design": {"base": "Sb", "second": "Te", "second_percent": 51, "third": null, "third_percent": 0, "fourth": null, "fourth_percent": 0}, "nominal_atomic_percent": {"Sb": 49.0, "Te": 51.0}, "method": "One cell of this glass, which learned potentials quenched from the melt and DFT then relaxed. One cell's values scatter about the glass's. The melts were cooled under a load, which was chosen to bring six trial glasses near their measured densities. So fast a quench leaves more disorder than a real glass has, and the composition may really crystallise or unmix. VASP then calculated the cells in r²SCAN+rVV10 at one k-point, without spin. A cell counts as relaxed if no force is over 0.15 eV/Å. A learned potential proposes how the ions follow a strain or a field, and directions in which it slides are pinned. That can leave one cell's modulus a fifth too high. The moduli are Voigt's averages, an upper bound. Neighbours are counted within 0.4 Å of the sum of their covalent radii but not across four-membered rings, and their means are over the atoms. The mean bond length averages each kind of bond's median. The formation energy is from the elements' crystals and molecules, whose runs had their own cutoff and k-meshes, with no correction. The electrons' responses are plain r²SCAN's. The spectrum is of independent electrons on a finer mesh, with the empty bands raised by HSE06's shift. Tauc's line is fitted where α is 100,000 to 400,000 per cm. The index is at 1550 nm, from that spectrum alone. The index leaves out the defects' absorption, below the Tauc gap or under 0.25 eV in r²SCAN. A nearly gapless cell's index can be a fifth from the others'.", "check_against_measurements": {"summary": "Against measurements on chalcogenide films and glasses, this method's mean error, and its root-mean-square error in a change, were: density 3% low and 4% (32 cases, and 1 with no value); Young's modulus 14% low and 20% (32 cases); index 7% high and 11% (18 cases); dielectric constant κ 4% high and 24% (8 cases, and 2 with no value); Tauc gap 22% low and 29% (27 cases). Over amorphous materials of all sorts, they were 1% high and 2% for 50 bond lengths, and 1% high and 13% for 53 coordination numbers. Between like materials the Tauc gap did no better than predicting no change. There were too few cases to judge dielectric constant κ. No formation energy or thermal conductivity was compared.", "properties": {"density": {"bar": "met", "least_change_taken_as_resolved": "10%"}, "Young's modulus": {"bar": "missed, with an error in a change of 20%, against a bar of 13% and 44% for predicting no change", "least_change_taken_as_resolved": "22%"}, "refractive index": {"bar": "missed, with an error in a change of 11%, against a bar of 3.5% and 22% for predicting no change", "least_change_taken_as_resolved": "13%"}, "mean bond length": {"bar": "missed, with an error in a change of 2.7% among films, against a bar of 2% and 22% for predicting no change", "least_change_taken_as_resolved": "4%"}, "mean coordination number": {"bar": "missed, with an error in a change of 13% (15% among films), against a bar of 10% and 69% for predicting no change", "least_change_taken_as_resolved": "17%"}}, "failed": {"Tauc gap, between like materials": "an error in a change of 29%, against a bar of 9% and 24% for predicting no change"}}, "atoms_in_the_cell": {"Sb": 50, "Te": 52}, "density_g_per_cm3": 5.918, "youngs_modulus_gpa": 22.151, "mean_coordination": 2.608, "mean_bond_length_angstrom": 2.887, "formation_energy_ev_per_atom": 0.024, "bulk_modulus_gpa": 18.937, "shear_modulus_gpa": 8.487, "failures": [], "structure_from_the_learned_potential": {"cubic_cell_side_angstrom": 14.968, "positions_angstrom": {"Sb": [[7.573, 1.187, 14.959], [1.085, 8.103, 12.845], [6.322, 13.416, 7.72], [2.088, 3.562, 13.399], [7.502, 1.989, 12.13], [4.44, 1.195, 5.09], [13.676, 11.103, 0.522], [10.012, 9.319, 13.829], [13.622, 10.024, 6.743], [8.909, 8.465, 8.986], [11.502, 14.186, 10.048], [5.361, 8.778, 4.778], [8.03, 6.135, 7.413], [4.741, 3.272, 8.298], [1.109, 7.858, 2.657], [12.046, 12.433, 6.162], [7.796, 11.751, 2.412], [4.492, 10.522, 9.958], [1.774, 3.37, 2.588], [12.215, 5.376, 3.554], [4.878, 9.581, 0.273], [9.766, 5.593, 0.122], [13.3, 1.114, 2.671], [8.49, 5.651, 12.039], [7.039, 6.154, 1.667], [10.718, 3.583, 9.624], [4.278, 4.575, 11.787], [13.552, 0.611, 12.661], [13.039, 10.091, 9.569], [1.555, 13.372, 6.244], [10.257, 3.648, 2.292], [1.721, 7.646, 7.746], [0.101, 12.088, 10.154], [9.884, 13.586, 12.424], [12.603, 6.394, 7.87], [8.699, 13.515, 5.95], [8.367, 4.193, 4.44], [4.65, 13.975, 1.298], [12.682, 1.783, 6.991], [1.034, 3.937, 6.609], [7.099, 8.033, 11.19], [11.222, 7.494, 1.802], [5.391, 13.639, 12.237], [9.026, 10.946, 11.567], [13.528, 6.975, 0.168], [10.241, 14.133, 2.534], [4.565, 7.43, 10.015], [2.512, 0.34, 13.238], [6.208, 10.842, 12.361], [1.163, 12.248, 3.57]], "Te": [[7.396, 13.366, 14.65], [14.776, 6.584, 5.84], [13.155, 12.758, 12.601], [10.828, 11.341, 0.693], [1.72, 9.608, 0.53], [0.083, 1.557, 4.844], [2.703, 1.449, 7.374], [2.107, 5.063, 9.034], [0.121, 5.033, 12.186], [8.326, 7.053, 4.078], [6.351, 4.539, 13.718], [7.465, 14.617, 3.474], [3.748, 13.414, 9.875], [5.261, 6.726, 7.012], [0.764, 0.723, 10.909], [10.97, 1.218, 4.387], [3.064, 4.68, 4.742], [3.926, 7.522, 12.912], [1.729, 11.04, 7.832], [8.797, 10.852, 4.987], [4.478, 1.856, 10.734], [0.243, 0.574, 0.014], [3.118, 12.63, 14.302], [13.864, 14.004, 7.64], [6.705, 1.73, 6.788], [7.738, 9.141, 0.774], [4.655, 1.648, 0.221], [2.73, 5.231, 0.607], [4.515, 7.383, 2.37], [11.27, 8.375, 6.337], [10.361, 12.059, 8.525], [12.172, 5.007, 13.662], [13.096, 9.205, 13.306], [10.989, 4.394, 6.594], [14.093, 4.164, 1.756], [13.647, 3.059, 9.379], [2.5, 9.261, 4.862], [7.724, 14.437, 10.673], [4.59, 13.313, 5.474], [1.887, 10.717, 11.897], [10.784, 0.695, 0.281], [10.082, 1.068, 8.336], [10.851, 6.942, 10.435], [10.299, 2.473, 12.34], [13.408, 13.146, 3.136], [7.632, 4.269, 9.57], [4.991, 11.187, 2.728], [6.197, 3.603, 2.743], [14.77, 7.829, 9.946], [2.298, 14.753, 2.813], [6.328, 10.542, 7.762], [13.698, 9.446, 3.004]]}}, "structure_relaxed_by_dft": {"cubic_cell_side_angstrom": 15.283, "positions_angstrom": {"Sb": [[7.599, 1.625, 14.952], [1.201, 8.442, 13.46], [6.474, 13.805, 7.882], [2.163, 3.584, 13.716], [7.673, 2.193, 12.062], [4.658, 1.03, 5.184], [13.938, 11.112, 0.539], [10.446, 9.627, 14.056], [14.128, 10.226, 7.069], [8.954, 8.93, 9.24], [11.791, 14.632, 10.153], [5.085, 9.082, 5.001], [8.211, 6.645, 7.531], [4.894, 3.29, 8.451], [1.181, 8.113, 2.806], [12.451, 12.515, 6.359], [7.879, 11.924, 2.663], [5.009, 10.841, 10.451], [1.525, 3.604, 2.555], [11.471, 6.367, 3.794], [5.204, 9.576, 0.75], [9.919, 4.896, 0.365], [13.415, 0.881, 2.571], [8.848, 5.833, 12.005], [7.465, 6.05, 1.412], [11.075, 3.51, 9.538], [4.265, 4.693, 12.05], [13.844, 0.564, 12.972], [13.333, 10.197, 9.85], [1.51, 13.86, 6.271], [10.669, 3.725, 2.904], [1.455, 7.682, 8.024], [15.185, 12.341, 10.623], [10.119, 14.029, 12.487], [12.748, 6.483, 7.905], [8.834, 13.775, 6.046], [8.353, 4.171, 4.67], [4.812, 14.405, 1.304], [12.915, 1.676, 6.761], [1.091, 3.861, 6.736], [7.181, 8.258, 11.456], [11.337, 7.307, 1.052], [5.64, 13.918, 12.624], [9.437, 11.327, 11.789], [14.027, 6.492, 0.492], [10.017, 14.404, 2.0], [4.598, 7.869, 10.332], [2.523, 0.261, 13.43], [6.712, 11.166, 12.846], [1.362, 12.764, 3.49]], "Te": [[7.78, 14.045, 15.131], [14.996, 6.529, 6.045], [13.326, 13.038, 12.908], [11.108, 11.564, 0.754], [1.801, 9.857, 0.641], [15.207, 1.729, 4.926], [2.899, 1.478, 7.486], [2.288, 5.174, 9.148], [0.178, 4.868, 12.158], [8.573, 6.993, 4.01], [6.442, 4.686, 13.845], [7.533, 14.926, 3.767], [3.846, 13.491, 10.414], [5.399, 6.861, 7.005], [0.762, 0.528, 11.185], [11.28, 0.389, 4.394], [2.999, 4.713, 4.736], [3.963, 7.701, 13.155], [1.606, 11.616, 7.978], [8.709, 11.031, 5.218], [4.566, 1.973, 10.94], [0.295, 0.537, 15.222], [3.298, 12.935, 14.65], [14.16, 14.337, 7.636], [6.846, 1.618, 7.02], [8.031, 9.397, 1.178], [4.791, 1.745, 0.113], [2.526, 5.424, 0.564], [4.605, 7.493, 2.651], [11.539, 8.682, 6.647], [10.839, 12.344, 8.779], [13.231, 4.655, 13.782], [13.245, 9.336, 13.523], [11.303, 4.463, 6.462], [14.12, 4.601, 2.642], [13.927, 2.828, 9.24], [2.258, 9.571, 5.079], [7.839, 14.806, 10.879], [4.611, 13.507, 5.727], [1.837, 10.92, 12.141], [11.37, 0.889, 0.312], [10.213, 1.05, 8.418], [10.91, 7.364, 10.668], [10.521, 2.706, 12.326], [13.878, 13.324, 3.072], [7.884, 4.631, 9.588], [5.004, 11.532, 2.821], [6.4, 3.758, 2.712], [14.967, 7.875, 10.232], [2.469, 0.014, 2.83], [6.416, 10.852, 8.027], [13.884, 9.46, 2.955]]}}, "run_times": ["melt and quench on a learned NEP in LAMMPS, and an anneal on PET-MAD-S 1.6, 6 runs (98 to 102 atoms): 730 to 1,007 s each on 4 vCPUs (Intel Xeon).", "r²SCAN+rVV10 relaxation in VASP, 6 runs (98 to 102 atoms): 833 to 2,689 s each on 16 vCPUs (AMD EPYC).", "r²SCAN response to a field in VASP, 2 runs (98 to 102 atoms): 4,361 to 5,492 s each on 16 vCPUs (AMD EPYC, Intel Xeon).", "r²SCAN+rVV10 force constants in VASP, 2 runs (98 to 102 atoms): 529 to 730 s each on 16 vCPUs (Intel Xeon).", "r²SCAN+rVV10 elastic constants in VASP, 6 runs (98 to 102 atoms): 1,112 to 2,237 s each on 16 vCPUs (AMD EPYC, Intel Xeon).", "HSE06 levels in VASP, 4 runs (98 to 102 atoms): 227 to 250 s each on 16 vCPUs (AMD EPYC, Intel Xeon).", "r²SCAN optical spectrum in VASP, 4 runs (98 to 102 atoms): 512 to 1,030 s each on 16 vCPUs (AMD EPYC, Intel Xeon).", "r²SCAN response to a field in VASP, with no result, 2 runs: 115 to 117 s each on 16 vCPUs (AMD EPYC)."]}